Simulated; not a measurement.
{"property": "capture of carriers at a defect's level", "host": "bixbyite In₂O₃", "formula": "In2O3", "space_group": "Ia-3", "defect": "Tc on a site of In", "symbol": "Tc_In", "level": "(+2/+1)", "lies_on": "site 2 of In's 2 kinds (6 O at a mean 2.19 Å in the crystal)", "method": "Every value is calculated by DFT, and not measured, in our plane-wave PAW DFT code. Each is under its method's name: the screened hybrid HSE06; DD-r²SCAN, which is r²SCAN with a share of 1/ε∞ = 0.232 of unscreened exact exchange; the middle-range hybrid HISS; or plain r²SCAN, whose gap is too narrow. The cell has 160 sites, on r²SCAN's lattice, with one mean-value k-point and smooth cutoffs centred on 510 eV (HSE06 and HISS) and 540 eV (DD-r²SCAN and r²SCAN). Each charge's start came from a search of many sites, shapes and spins in r²SCAN and HSE06. HSE06 relaxed those starts. To find two states that a downhill path joins, one charge's structure is then given the other charge and relaxed. Each method relaxed both states at those spins, and followed each along the line through the minima, with closed shells kept unpolarised. Lower electronic states were searched for at both minima's structures, and not at the other points. The points take a looser SCF tolerance than the default, which moved a test's energy by under 0.2 meV. Where the carrier leaves its orbital on the defect, the difference of the two curves is extended as a straight line. Levels have Kumagai and Oba's correction (Phys. Rev. B 89, 195205), and count from that method's own band edges. The ions beyond the cell are added, as a second vibration that a point charge displaces, to the relaxation energies, Huang–Rhys factors, light, barriers and cross-sections. Cross-sections follow Alkauskas, Yan and Van de Walle (Phys. Rev. B 90, 075202), on each method's anharmonic curves. All take HSE06's electron–phonon coupling with the bands within 26 meV of the edge, uncorrected for the cell's charge, and a point charge's Sommerfeld factor at HSE06's harmonic mean mass. That analysis is by our own code. There is no spin–orbit coupling, dispersion term, vibrational entropy or narrowing of the gap by vibrations.", "lab_check": {"result": "This kind missed most of the marks that were set before it was compared with measurements. Only its levels passed. The figures are HSE06's, mostly for Si, Ge and GaN, and no gate oxide or silicon nitride was checked.", "levels": "Passed in HSE06 and DD-r²SCAN, and missed in the other two. 55 of 57 were found, and missed by 0.13 eV on average (10% of the gap), and by up to 0.67. DD-r²SCAN's missed by 0.13, HISS's by 0.18 and r²SCAN's by 0.28. Differences within a host missed by 0.14 eV, which is 90% of their mean size, though those over 0.2 eV had the right sign in 93% of pairs. The only three in oxides (Ga₂O₃ and ZnO) were all about 0.4 eV too shallow (34 to 71% of their depth). HSE06's gaps of GaN and AlN are 8% too narrow, and the other hybrids' 5 to 16% too wide. Oxides' gaps may be further off.", "relaxation_energies": "Missed. 20 were too large by 0.17 eV on average (53% of the measured mean), as an offset and not a factor, and the other hybrids' were larger still. In GaN about 0.07 eV of that comes from how the measured ones are defined. Changes within a host were good to 28%, and those over 0.1 eV had the right sign in 96% of pairs. Ten phonon energies were 37% too low, largely as they leave out the ions beyond the cell.", "light": "Missed. All 16 energies were too low, by 0.45 eV on average (17%; DD-r²SCAN's missed by 12% and HISS's by 11%) and by up to 1.3 in ZnO, though changes over 0.2 eV within a host all had the right sign. Ten widths in GaN were within 11% on average, but their order was unreliable.", "cross_sections": "Missed badly. 30 of 44 got a value. The 16 that release under three times their relaxation energy were off by a median factor of 10, and by up to 10⁵. The other 14 were off by a median factor of about 6,000, and by up to 10¹⁰ or more, nearly all too low, as were all 7 at attractive centres.", "barriers": "Missed. The cross-sections' own had a value for only 11, which missed by 0.02 eV on average, or as much as their size. Of the 16 classical barriers on the curves, 8 were under 0.1 eV, and the rest were 0.12 to 2.3 eV. So a high barrier or a small cross-section here doesn't show that the real capture is slow."}, "known_error": "A random sample, of 69 levels of 25 defects, was repeated in HSE06 in a cell about twice as large, at one k-point. In gaps over 2 eV the levels moved by 0.3% of the gap on average, the relaxation energies by 1.5% of their mean and the barriers by 5% of theirs. In narrower gaps those were 1.3%, 7% and 27%, the last mostly in a few cases. Cross-sections typically moved under twofold, but at worst by over 10⁵ (in Ge). By the later, fuller set of those repeats, about one in nine distances between the minima, and one in seven Huang–Rhys factors, moved by 10% or more. Searching 26 crossings in all coordinates changed their barriers by about 20% of their mean, and lowered 5 by over 0.1 eV. In a small cell, VASP's HSE06 repeated 172 sums of the two relaxation energies to 0.3% of their mean in the wider gaps, and to 0.5% in the narrower. In one more it ended in another electronic state, and was 55% higher. A barrier that rests on an extended curve is rough. Searching 47 defects again, with three times the random moves, found a state that was over 0.1 eV lower at 5 of their 154 stable charges (3%), all in oxides.", "definitions": "Q is the mass-weighted distance along the straight line from the higher charge's minimum (x = 0) to the lower's (x = 1). A charge's relaxation energy is its energy at the other's structure above its own minimum. Its phonon energy is from the cell's curvature along Q about that minimum, and its Huang–Rhys factor counts the phonons in its relaxation. A barrier on the curves is the least classical energy at which the two states meet, with the carrier at its band's edge. Tunnelling or a crossing off the line can make a real activation energy far lower, and a repulsive centre's field adds to it. Marcus's is (released − λ)²/4λ, for the mean relaxation energy λ, where the two are within twofold. A capture is inverted if it releases more than the final charge's relaxation energy. Light's energies are vertical ones, between the level and that band's edge. They're given where they lie in the gap and both charges keep the carrier on the defect, and don't show that it glows. A width is at half height, for a Gaussian. It takes one vibration along the line for all those in the cell, and so is narrower than they would give wherever soft and stiff ones both take part. A cross-section is for direct capture by many phonons alone, into one final structure, and is the coefficient over √(3kT/m), with the density-of-states mass. It leaves out capture through excited or hydrogen-like states, other vibrations, Auger capture and light, so a real one can be far larger. The carrier is taken to be in its band, though many oxides trap holes by themselves. A host's atom between the sites, with an empty site beside it, has sometimes just swung aside by about 1 Å, with its bonds whole. A small v is a vacancy.", "notes_with_values_in_HSE06_unless_they_name_another_method": ["In this host HSE06 traps a hole with no defect, about 0.12 eV from its band's edge. So a defect binds one only by as much as its level is deeper than that.", "Some of these results are doubtful; see the notes after them."], "band_gap_eV": {"HSE06": 2.6, "DD-r²SCAN": 3.52, "HISS": 3.55, "r²SCAN": 1.67}, "level_above_valence_band_eV": {"HSE06": 1.63, "DD-r²SCAN": 1.88, "HISS": 1.8, "r²SCAN": 1.1}, "distance_between_the_minima_u½Å": {"HSE06": 2.31, "DD-r²SCAN": 2.32, "HISS": 2.36, "r²SCAN": 2.15}, "longest_move_of_an_atom_Å": {"HSE06": 0.18, "DD-r²SCAN": 0.18, "HISS": 0.19, "r²SCAN": 0.16}, "part_of_each_relaxation_energy_from_ions_beyond_the_cell_eV": 0.22, "states": [{"charge": 2, "net_spin_μB": 2, "structure_in_HSE06": "One Tc lies on a 6-fold site of In, with 6 O at 1.90 to 2.13 Å.", "relaxation_energy_eV": {"HSE06": 1.07, "DD-r²SCAN": 1.12, "HISS": 1.21, "r²SCAN": 0.9}, "phonon_energy_meV": {"HSE06": 39, "DD-r²SCAN": 40, "HISS": 41, "r²SCAN": 37}, "Huang_Rhys_factor": {"HSE06": 25.0, "DD-r²SCAN": 26.0, "HISS": 27.0, "r²SCAN": 21.0}}, {"charge": 1, "net_spin_μB": 3, "structure_in_HSE06": "One Tc lies on a 6-fold site of In, with 6 O at 2.02 to 2.07 Å.", "relaxation_is_a_rough_one_from_an_extended_curve_in": "r²SCAN", "relaxation_energy_eV": {"HSE06": 1.2, "DD-r²SCAN": 1.28, "HISS": 1.37, "r²SCAN": 1.0}, "phonon_energy_meV": {"HSE06": 38, "DD-r²SCAN": 39, "HISS": 40, "r²SCAN": 37}, "Huang_Rhys_factor": {"HSE06": 29.0, "DD-r²SCAN": 30.0, "HISS": 32.0, "r²SCAN": 24.0}}], "electron_capture": {"reaction": "Tc_In(+2) + e⁻ → Tc_In(+1)", "centre": "attractive", "energy_released_eV": {"HSE06": 0.97, "DD-r²SCAN": 1.63, "HISS": 1.74, "r²SCAN": 0.57}, "barrier_rests_on_an_extended_curve_in": "DD-r²SCAN and r²SCAN", "barrier_on_the_curves_eV": {"HSE06": 0.01, "DD-r²SCAN": 0.02, "HISS": 0.02, "r²SCAN": 0.05}, "Marcus's_barrier_eV": {"HSE06": 0.01, "DD-r²SCAN": 0.04, "HISS": 0.04, "r²SCAN": 0.04}, "emitted_light_eV": {"DD-r²SCAN": 0.36, "HISS": 0.37}, "absorbed_light_that_frees_the_carrier_eV": {"HSE06": 2.04, "DD-r²SCAN": 2.76, "HISS": 2.95, "r²SCAN": 1.46}, "doubts_on_the_cross_section": "The coupling along the line is very weak, as it is where symmetry forbids it, so other vibrations, or a band just past the edge, may carry the capture. An attractive centre often captures much faster through its hydrogen-like states.", "direct_multiphonon_cross_section_at_300_K_cm²": {"HSE06": 4.8e-18, "DD-r²SCAN": 4.4e-18, "HISS": 4.4e-18, "r²SCAN": 1.1e-18}, "its_range_among_the_hybrids_in_decades": 0.0, "in_HSE06": {"coupling_eV_per_u½Å": 0.0003, "coupling_taken_at": "Tc_In(+1)", "Sommerfeld_factor_at_300_K": 14.0, "coefficient_at_300_K_cm³_per_s": 1.2e-10, "cross_section_cm²": {"150 K": 1e-17, "450 K": 3e-18}, "its_activation_energy_near_300_K_eV": -0.03}}, "hole_capture": {"reaction": "Tc_In(+1) + h⁺ → Tc_In(+2)", "centre": "repulsive", "energy_released_eV": {"HSE06": 1.63, "DD-r²SCAN": 1.88, "HISS": 1.8, "r²SCAN": 1.1}, "barrier_on_the_curves_eV": {"HSE06": 0.09, "HISS": 0.09, "r²SCAN": 0.02}, "Marcus's_barrier_eV": {"HSE06": 0.05, "DD-r²SCAN": 0.1, "HISS": 0.05, "r²SCAN": 0.01}, "emitted_light_eV": {"HSE06": 0.56, "DD-r²SCAN": 0.76, "HISS": 0.59, "r²SCAN": 0.21}, "its_width_at_0_K_eV": {"DD-r²SCAN": 0.49}, "absorbed_light_that_frees_the_carrier_eV": {"DD-r²SCAN": 3.16, "HISS": 3.18}, "doubts_on_the_cross_section": "A point charge overstates the repulsion of so heavy or weakly screened a carrier.", "direct_multiphonon_cross_section_at_300_K_cm²": {"HSE06": 9.7e-22, "DD-r²SCAN": 1.6e-22, "HISS": 9.8e-22, "r²SCAN": 6.5e-21}, "its_range_among_the_hybrids_in_decades": 0.8, "in_HSE06": {"coupling_eV_per_u½Å": 0.0091, "coupling_taken_at": "Tc_In(+2)", "Sommerfeld_factor_at_300_K": 3.1e-06, "coefficient_at_300_K_cm³_per_s": 5.1e-15, "cross_section_cm²": {"150 K": 1.2e-23, "450 K": 9.2e-21}, "its_activation_energy_near_300_K_eV": 0.15}}, "agreement_between_methods": {"the_level_lies": {"in the gap's upper half": "HSE06, DD-r²SCAN, HISS and r²SCAN"}, "the_lower_barrier_on_the_curves_is": {"the electron's": "HSE06, DD-r²SCAN and HISS", "neither, within 0.05 eV or both too high": "r²SCAN"}, "the_electron's_capture_is": {"not inverted": "HSE06 and r²SCAN", "inverted": "DD-r²SCAN and HISS"}, "the_hole's_capture_is": {"inverted": "HSE06, DD-r²SCAN, HISS and r²SCAN"}, "range_of_λ_among_the_hybrids_as_percent_of_its_mean": 13}, "atoms_in_HSE06": {"orbital_that_takes_the_carrier": "By Löwdin's projections at x = 0.5 and one k-point, which can make like atoms differ, it has 57% on Tc1 (mostly d), 11% on O2 (mostly p) and 11% on O1 (mostly p), and 1% on the half of the atoms that is furthest from the defect.", "bonds_and_near_distances_that_change_most_Å_from_+2_to_+1": ["O2–In2 2.328 → 2.167", "In1–O1 2.328 → 2.167", "O1–Tc1 1.898 → 2.049", "O2–Tc1 1.898 → 2.049", "O3–Tc1 1.916 → 2.020", "O4–Tc1 1.916 → 2.020"], "columns": "atom | place at x = 0, in Å from the defect's middle | move to x = 1, in Å | moments at x = 0 and 1, in μB | Bader charges likewise", "nearest_atoms": ["Tc1 | 0.00 0.00 0.00 | -0.08 0.00 0.00 | 1.54 2.42 | 2.40 2.17", "O1 | -0.64 1.16 1.36 | -0.02 0.12 0.13 | 0.06 0.07 | -1.16 -1.25", "O2 | -0.64 -1.16 -1.36 | -0.02 -0.12 -0.13 | 0.06 0.07 | -1.16 -1.25", "O3 | 1.38 -0.88 1.00 | 0.00 -0.04 0.05 | 0.09 0.08 | -1.20 -1.25", "O4 | 1.38 0.88 -1.00 | 0.00 0.04 -0.05 | 0.09 0.08 | -1.20 -1.25", "O5 | -1.22 1.34 -1.13 | -0.03 -0.04 0.03 | 0.01 0.03 | -1.26 -1.26", "O6 | -1.22 -1.34 1.13 | -0.03 0.04 -0.03 | 0.01 0.03 | -1.26 -1.26", "In1 | 0.35 2.91 2.54 | -0.01 -0.01 0.00 | 0.00 0.01 | 1.97 1.97", "In2 | 0.35 -2.91 -2.54 | -0.01 0.01 0.00 | 0.00 0.01 | 1.97 1.97"]}, "curves_in_HSE06": {"columns": "x | Q in u½Å | the cell's energy in eV above its own minimum, of Tc_In(+2) | of Tc_In(+1). Brackets mark a point that the curve leaves out, as one charge's electrons are changing their state there or before it, and a dash one that wasn't obtained.", "points": ["-1.47 | -3.39 | (2.606) | –", "-1.11 | -2.57 | 1.421 | –", "-0.76 | -1.74 | 0.621 | –", "-0.39 | -0.90 | 0.157 | (1.320)", "0.00 | 0.00 | 0.000 | 0.983", "0.25 | 0.58 | 0.059 | 0.546", "0.50 | 1.15 | 0.226 | 0.239", "0.75 | 1.73 | 0.493 | 0.059", "1.00 | 2.31 | 0.849 | 0.000", "1.38 | 3.19 | 1.549 | 0.136", "1.81 | 4.17 | (2.472) | 0.597", "2.24 | 5.16 | – | 1.403", "2.69 | 6.19 | – | 2.610"]}, "host_crystal": {"primitive_cell_Å": ["5.0785 5.0785 5.0785", "5.0785 -5.0785 -5.0785", "-5.0785 5.0785 -5.0785"], "supercell_matrix": [[-1, 1, 0], [-1, -1, -2], [-1, -2, -1]], "nearest_image_Å": 14.4, "means_over_directions_in_r²SCAN": {"optical_permittivity": 4.31, "static_permittivity": 10.5, "mean_longitudinal_optical_phonon_meV": 70}, "masses_of_one_band_and_valley_in_HSE06": {"electron": {"density_of_states": 0.22, "harmonic_mean": 0.22}, "hole": {"density_of_states": 5.0, "harmonic_mean": 4.4}}}, "notes_on_the_results": {"notes_with_values_in_HSE06_unless_they_name_another_method": ["This Tc_In(+1) lies 0.38 eV above the lowest that was found at that charge, which lies on site 1 of In's 2 kinds (6 O at a mean 2.18 Å in the crystal). The level between the two charges' lowest states, which needs a change of site, is at 1.25 eV from the valence band's edge."]}, "run_times": ["HSE06 relaxation and search for lower electronic states in our DFT code, 4 runs (160 atoms): 26 to 63 s each on one H100.", "HSE06 in our DFT code: both charges' relaxations, the points of both curves, and the searches for lower electronic states (160 atoms): 264 s on one H100.", "HSE06 relaxation of the perfect supercell, and band edges in the primitive cell, in our DFT code (160 atoms): 18 s on one H200.", "HSE06 electron–phonon couplings with the band edges in our DFT code (160 atoms): 296 s on one H100.", "DD-r²SCAN in our DFT code: both charges' relaxations, the points of both curves, and the searches for lower electronic states (160 atoms): 318 s on one H100.", "DD-r²SCAN relaxation of the perfect supercell, and band edges in the primitive cell, in our DFT code (160 atoms): 17 s on one H100.", "HISS in our DFT code: both charges' relaxations, the points of both curves, and the searches for lower electronic states (160 atoms): 311 s on one H100.", "HISS relaxation of the perfect supercell, and band edges in the primitive cell, in our DFT code (160 atoms): 38 s on one H200.", "r²SCAN in our DFT code: both charges' relaxations, the points of both curves, and the searches for lower electronic states (160 atoms): 1,102 s on 32 vCPUs (AMD EPYC 9755).", "r²SCAN relaxation of the perfect supercell, and band edges in the primitive cell, in our DFT code (160 atoms): 28 s on 32 vCPUs (AMD EPYC)."]}